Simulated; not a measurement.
{"formula": "BaS", "space_group": "Fm-3m", "property": "point defect", "of": {"defect": "Y on Ba's site"}, "method": {"name": "r²SCAN+rVV10 supercell at one k-point, searched from several starting structures in PBEsol, corrected for its size, and set against HSE06's band edges", "program": "VASP 6.6.1, with our DFT code for the band edges and the permittivity, and pydefect 0.10.1 for the correction"}, "notes": ["Charges from +1 to −1 were calculated, in a supercell of 54 atoms whose images lie 13.6 Å apart. There, at one mean-value k-point, away from Γ, VASP relaxed nine defect structures with PBEsol, and then, with r²SCAN+rVV10, the best at each charge that the defect held. A relaxation stops, often at its first step in the second functional, once it is predicted to gain under 4 meV more in the first or 8 meV in the second, and that gain is counted. One that runs out of steps may have up to 50 meV left. The size correction (after Kumagai and Oba) uses a static permittivity of 12.7.", "The remaining notes are on the crystal's structure and ground state.", "The gap in r²SCAN+rVV10 is typically 20 to 30% too narrow, by our tests."], "caution": "Some of these results are doubtful; see the notes after them.", "values": {"host_band_gap_eV": 3.12, "stable_charges": [1, 0], "transition_levels": [{"charges": "+1/0", "above_valence_band_eV": 3.08, "below_conduction_band_eV": 0.04, "kind": "shallow donor"}], "formation_energy_with_fermi_level_at_valence_band_top_eV": {"+1": -2.56, "0": 0.52}, "formation_energy_with_fermi_level_in_mid_gap_eV": -1.0, "growth_for_these_energies": {"favours_the_defect": "most", "chemical_potentials_from_elements_at_0_K_eV": {"Y": -1.17, "Ba": -1.45}, "in_equilibrium_with": ["solid YS from the Materials Project"]}}, "structure": {"cell": {"a": 6.392}, "sites": [["Ba", "4a", 0, 0, 0], ["S", "4b", 0.5, 0.5, 0.5]], "relaxed_in": "r²SCAN+rVV10", "starting_structure": "a measured one from the Crystallography Open Database"}, "ground_state": {"method": "r²SCAN+rVV10", "program": "our DFT code", "energy_above_hull_meV_per_atom": 0, "magnetic_order": "none"}, "notes_on_the_results": {"notes": ["Aligned by the mean electrostatic potential, HSE06's valence-band top lies 0.40 eV below r²SCAN+rVV10's, and its conduction-band bottom 0.31 eV above r²SCAN+rVV10's, whose gap is 2.41 eV with the supercell's settings. Unless it is said below, a deep level stays put while those edges move, so its depth changes by that edge's shift.", "The level (+1/0) is shallow: no deeper state of its electron was found by a search that began in PBEsol, and a hydrogen-like model with a calculated band mass of 0.42 free-electron masses binds it by roughly 0.035 eV.", "At a charge of +1, it has 6 S at 2.86 Å, where Ba had 6 S at 3.20 Å.", "At a charge of −1 the extra electrons spread widely from each of the search's usual starting structures that settled in PBEsol, whose conduction band lies too low. So three distorted starting structures were relaxed again at a k-point where that band lies 0.26 eV higher. None gave a settled structure with those electrons localised in the gap. A DX centre isn't ruled out.", "With the Fermi level less than 2.56 eV above the valence-band top its energy is below zero, so it would form until it had pushed the Fermi level back.", "Only the nearest neighbours are listed, so longer bonds may be left out. HSE06 often makes so wide a gap too narrow, by a few tenths of an eV or, in the widest, by over 2 eV, so levels may lie further from one edge or both than is given, and one just inside the true gap may be missed. The edges' error also passes into the formation energies of charged states, and of those with a shallow or localised carrier."], "on_the_method": {"known_error": "Twenty donors' levels were 0.15 eV from measured ones on average, but the seven deeper than 0.1 eV were 0.4 off and the worst 1.4; formation energies were 0.5 eV off for Schottky and Frenkel pairs, nearly all in halides, and a like calculation of neutral oxygen vacancies was 0.8 eV off."}}, "run_times": {"this_property": ["Our DFT code, r²SCAN single point, 2 runs (2 atoms): 4 s (5×5×5 k-mesh) and 4 s (8×8×8 k-mesh) on 4 vCPUs (AMD EPYC).", "Our DFT code, r²SCAN single point with band energies, 3 runs (2 atoms, 5×5×5 k-mesh): from 3 s (bands at 6 k-points) to 5 s (bands at 47 k-points) on 4 vCPUs (AMD EPYC), summing to 12 s.", "Our DFT code, HSE06 single point with band energies (2 atoms, 5×5×5 k-mesh, bands at 2 k-points): 10 s on 16 vCPUs (Intel Xeon).", "Our DFT code, r²SCAN single point with band energies (2 atoms, 7×7×7 k-mesh, bands at 4 k-points): 4 s on 4 vCPUs (Intel Xeon).", "Our DFT code, r²SCAN DFPT Γ-point phonons, permittivity and Born charges with their ground state (2 atoms, 6×6×6 k-mesh, further k-points of its own for the field's response): 11 s on 4 vCPUs (Intel Xeon).", "pydefect, finite-size charge corrections, 8 runs: 1 to 2 s each on 4 vCPUs (AMD EPYC), summing to 10 s.", "Its runs, timed or not, include those on the perfect crystal, and any on an element, but not those behind its hull of competing phases."]}}